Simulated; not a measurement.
{"series": "Guests put into the same voids of amorphous Ru₇₀Ta₃₀, in which only the guest changes", "guest": "Zn", "host": "amorphous Ru₇₀Ta₃₀", "what": "One extra Zn atom, put in turn into each cell's roomiest void and the roomiest that lies 4.5 Å or more from that, and the lowest way that was found out of the place in which it comes to rest. That can be the site of a host atom, which it has pushed away. These are single hops, often uphill or with neighbours moving too, and not a path across the film.", "method": "Plane-wave PAW DFT in our DFT code, in neutral cells at the host's own lattice, with a Gaussian smearing of 0.1 eV and no vibrational terms. r²SCAN relaxed the atoms to about 0.025 eV/Å, and ran climbing-image elastic bands to 0.06, at the one k-point (¼, ¼, ¼) and without the program's default test that a top has only one unstable direction. Its energies are single points with a search for lower electronic states, on a shifted 2×2×2 mesh, with a smooth cutoff centred on 510 eV, and are extrapolated to no smearing. PBEsol and RPBE have the same structures, scaled to the host's volume in that functional, with no relaxation or search of their own, so a very low barrier can come out negative. They start from r²SCAN's state, or for a foreign guest from V to Ni afresh, with a moment on it.", "search": "The learned potential PET-MAD-S 1.6 let the guest fall, up to six times, to any lower state that it found within 2 Å or behind a barrier under 0.3 eV. It then pulled it in up to 16 directions until it rested in a well 2 Å or more away, and relaxed up to six of those paths. r²SCAN ran up to four of the lowest. From r²SCAN's start, another learned potential then made bands to up to 32 points around the guest, and r²SCAN ran up to three of the lowest. Where r²SCAN met a lower start, both searches proposed again from there, for up to six rounds in all. r²SCAN's lowest band from the last start that moves the guest 1.8 Å or more is given, with any that ends in a well preferred.", "definitions": "The solution energy is the cell's with the guest, less the host's and that of an atom of the guest's element. Where the host relaxed to a lower state once the guest was taken out, that state is the reference (host_settled_by_eV). The barrier is the path's top over its start, and the top over the element is the sum of those two. Any settling of the glass along the path counts in its top and end. An element's reference is its crystal, relaxed in each functional: hexagonal close-packed Zn. A rate is (kT/h) exp(−barrier/kT), with that prefactor assumed, for a guest that is already at the start. It ignores the hop back, and so is no rate of diffusion. Neighbours lie within 0.45 Å of the sum of the two covalent radii. Charges and volumes are Bader's, and are null where the program warned of unstable basins at or beside the guest, and for Be, whose charges proved erratic. Moments are Hirshfeld's, and in a host that is otherwise no magnet a small one on the cell alone may be an artefact. atoms_near lists those within 3.6 Å of the guest, by their x, y and z from it in Å. band is at the one k-point, and gives each image's distance of the guest from its start in Å, and its energy in eV. Of the other bands, an unfinished one was usually stopped as too high, so its top is no saddle, and one to no well ends under 0.05 eV below its top. band's_warnings are the program's own codes. estimated_change_at_a_relaxed_volume_eV comes from the pressures and the bulk modulus, and isn't included in any value.", "lab_check": "This missed its check. In 16 scored cases in glasses of metals alone, the main method's mean barrier was on average 48% from the measured activation energy of diffusion (Hahn et al., 1987; Dörner and Mehrer, 1991; Sharma et al., 1994; Faupel et al., 2003; Rigoni et al., 2024), and too low in all, where our mark was 20%. So these single hops' barriers and rates shouldn't be taken for those of long-range diffusion. Changes between guests in one glass were off by a mean of 0.18 eV, or 65% of their measured size, and 8 of the 8 over 0.3 eV had the right sign. Ag's mean barrier in CuZr was 32% over a doubtful measurement that we had set aside beforehand. No solution energy was checked.", "known_errors": "Sites differ, so in nitrides and carbides a case's mean solution energy has a standard error of about 0.24 eV (34% of its typical size), and its mean barrier one of 0.23 eV (18%). In other hosts those are 0.16 eV (26%) and 0.18 eV (16%). A missed path leaves a barrier too high, and a missed site leaves a solution energy too high and usually its barrier too low. A settling of the glass that no run exposed counts as binding, and leaves a solution energy too low. The later rounds of the search lowered the first round's top by over 0.1 eV in 161 of 791 voids. In 5% of hops the motion across the top is chiefly the host's, so the barrier of the guest's own step may differ. In 15 cases, a search twice as hard from another seed moved 90 solution energies by a mean of 0.24 eV (31% of their mean size): 22 down and 14 up by over 0.1 eV, and at worst by 2.0. It moved 88 barriers by a mean of 0.29 eV (22% of their mean size): 22 down and 24 up by over 0.1 eV, and at worst by 2.5. It moved those 15 cases' mean barriers by a mean of 0.16 eV (12% of their mean size). Going from the one k-point to the mesh moved 1309 barriers of voids and vacancies by a mean of 0.05 eV (5% of their mean size), and a 3×3×3 mesh then moved 16 voids' barriers by a mean of 0.02 eV (1% of their mean size). VASP's r²SCAN, on the same structures, differed from 23 barriers by a mean of 0.005 eV (0.5% of their mean size). The test of a top's order left 13 voids' barriers unchanged, 12 of them in metallic glasses. Three more, in trial cells of nitrides, gave no comparison, as the repeat found a lower start. No larger cell was tried.", "the_host": {"cells": "3 periodic cells with no surface, chosen from four or five for a low energy and no strong Bragg peak, though so small a cell can be partly ordered or demixed. Learned potentials quenched them from the melt (NEP89, under 1 GPa, at about 100 K/ps; PET-MAD-S 1.6 at about 60 K/ps). The learned PET-MAD-S 1.6 annealed each briefly and kept whichever of 460 or more local disturbances, swaps of unlike atoms among them, lowered it, and r²SCAN relaxed it to about zero stress. Such a glass can still settle further, and a deposited film can be more porous, less pure or crystalline.", "atoms_in_a_cell": {"Ru": 70, "Ta": 30}, "in_r²SCAN_without_spin": {"density_g_cm3": 13.65, "one_cell's_rough_bulk_modulus_GPa": 280, "states_at_the_Fermi_level_per_eV_and_atom": 0.82, "mean_Bader_charges_e": {"Ru": -0.55, "Ta": 1.28}}}, "over_the_voids": {"solution_energy_eV": {"count": 6, "mean": {"r²SCAN": 0.11, "PBEsol": 0.09, "RPBE": 0.18}, "r²SCAN's_range": [-0.78, 0.98], "r²SCAN's_standard_error": 0.28, "methods'_agreement_beyond_0.05_eV": {"on_each_member's_sign": {"agree": 6, "disagree": 0}, "on_each_pair's_order": {"agree": 15, "disagree": 0}}}, "barrier_eV": {"count": 6, "mean": {"r²SCAN": 1.39, "PBEsol": 1.44, "RPBE": 1.31}, "r²SCAN's_range": [0.54, 2.27], "r²SCAN's_standard_error": 0.29, "methods'_agreement_beyond_0.05_eV": {"on_each_member's_sign": {"agree": 6, "disagree": 0}, "on_each_pair's_order": {"agree": 14, "disagree": 0, "too_close_to_tell": 1}}}, "top_over_the_element_eV": {"count": 6, "mean": {"r²SCAN": 1.5, "PBEsol": 1.53, "RPBE": 1.49}, "r²SCAN's_range": [2.11], "r²SCAN's_standard_error": 0.27, "methods'_agreement_beyond_0.05_eV": {"on_each_member's_sign": {"agree": 6, "disagree": 0}, "on_each_pair's_order": {"agree": 13, "disagree": 0, "too_close_to_tell": 2}}}}, "voids": [{"cell": 1, "took_the_site_of_a_host_atom": "Ru", "doubts": ["Some of these results are doubtful; see the notes after them."], "solution_energy_eV": {"r²SCAN": 0.98, "PBEsol": 1.01, "RPBE": 1.01}, "barrier_eV": {"r²SCAN": 0.74, "PBEsol": 0.66, "RPBE": 0.64}, "top_over_the_element_eV": {"r²SCAN": 1.73, "PBEsol": 1.67, "RPBE": 1.64}, "end_over_start_eV": {"r²SCAN": 0.71, "PBEsol": 0.66, "RPBE": 0.63}, "log10_of_the_hop's_rate_per_s": {"100 °C": {"r²SCAN": 2.9, "PBEsol": 4.0, "RPBE": 4.3, "spread": 1.4}, "400 °C": {"r²SCAN": 7.6, "PBEsol": 8.2, "RPBE": 8.4, "spread": 0.8}}, "in_r²SCAN": {"start's_distance_from_the_void_Å": 1.5, "at_the_start": {"neighbours": {"Ru": {"count": 5, "shortest_Å": 2.47, "mean_Å": 2.68}, "Ta": {"count": 5, "shortest_Å": 2.57, "mean_Å": 2.75}}, "charge_e": -0.2, "volume_Å³": 12.7, "moment_μB": 0.0, "atoms_near": "Ru -0.26 -0.97 2.25; Ru 2.14 0.52 -1.17; Ta -1.62 -0.50 -1.93; Ta 1.03 2.28 0.76; Ta -2.46 -0.61 0.97; Ru 2.39 -0.38 1.23; Ta 1.39 -2.27 -0.86; Ru -1.26 1.68 1.85; Ru -1.04 -2.75 0.07; Ta -2.03 2.21 -0.62; Ru 0.01 1.52 -2.74; Ru 0.89 -0.96 -3.07; Ru 0.97 -3.00 1.73"}, "host_atoms_displaced_over_1_Å_at_the_start": {"Ru": 1}, "rise_in_the_cell's_pressure_on_insertion_GPa": 2.37, "estimated_change_at_a_relaxed_volume_eV": {"solution_energy": -0.1, "barrier": -0.05}, "at_the_top": {"neighbours": {"Ru": {"count": 4, "shortest_Å": 2.4, "mean_Å": 2.51}, "Ta": {"count": 4, "shortest_Å": 2.48, "mean_Å": 2.77}}, "charge_e": -0.12, "volume_Å³": 12.8, "moment_μB": 0.0, "atoms_near": "Ru 1.51 -0.36 -1.83; Ru 1.07 2.21 0.20; Ta -1.31 1.17 1.75; Ta 0.35 -2.49 -0.26; Ru -2.20 -1.21 0.54; Ru -0.46 1.62 -1.98; Ta -2.48 -0.01 -1.67; Ta 2.26 0.42 2.02; Ru 3.03 -1.34 0.09; Ru 0.07 -0.18 3.37; Ru -2.04 2.84 -0.18"}, "moving_most_across_the_top": "the guest", "at_the_end": {"neighbours": {"Ru": {"count": 5, "shortest_Å": 2.39, "mean_Å": 2.57}, "Ta": {"count": 3, "shortest_Å": 2.53, "mean_Å": 2.59}}, "charge_e": -0.17, "volume_Å³": 12.6, "moment_μB": 0.0}, "jump_Å": 3.05, "neighbours_left_behind": 8, "other_atoms_that_moved_over_1_Å": ["Ru 1.4", "Ta 1.4", "Ru 1.3", "Ru 1.2"], "band": [[0.0, 0.0], [0.3, 0.2], [0.8, 0.24], [1.3, 0.16], [1.3, 0.36], [1.4, 0.56], [1.5, 0.65], [1.6, 0.54], [1.8, 0.63], [2.6], [3.0, 0.94]], "other_bands'_tops_eV": ["1.44 (unfinished)", "1.51 (unfinished)", "1.54 (unfinished)"], "moved_with_spin": false, "rise_in_the_cell's_pressure_from_start_to_top_GPa": 0.58}, "notes_on_the_results": {"doubts": ["The end lies under 0.05 eV below the top, on the band or in the single points, so the guest may fall straight back."]}}, {"cell": 1, "took_the_site_of_a_host_atom": "Ru", "solution_energy_eV": {"r²SCAN": 0.75, "PBEsol": 0.81, "RPBE": 0.75}, "barrier_eV": {"r²SCAN": 1.29, "PBEsol": 1.35, "RPBE": 1.21}, "top_over_the_element_eV": {"r²SCAN": 2.04, "PBEsol": 2.16, "RPBE": 1.96}, "end_over_start_eV": {"r²SCAN": 0.94, "PBEsol": 0.95, "RPBE": 0.9}, "log10_of_the_hop's_rate_per_s": {"100 °C": {"r²SCAN": -4.5, "PBEsol": -5.3, "RPBE": -3.5, "spread": 1.8}, "400 °C": {"r²SCAN": 3.5, "PBEsol": 3.1, "RPBE": 4.1, "spread": 1.0}}, "in_r²SCAN": {"start's_distance_from_the_void_Å": 1.9, "at_the_start": {"neighbours": {"Ru": {"count": 7, "shortest_Å": 2.6, "mean_Å": 2.76}, "Ta": {"count": 4, "shortest_Å": 2.66, "mean_Å": 2.87}}, "charge_e": -0.01, "volume_Å³": 12.9, "moment_μB": 0.0, "atoms_near": "Ru 0.84 1.21 2.14; Ru -1.60 1.80 1.11; Ta -0.41 -1.88 -1.84; Ru -1.75 -1.91 0.61; Ru 1.20 -1.40 2.00; Ru -0.48 1.13 -2.44; Ta 0.66 2.69 -0.22; Ru -2.66 -0.06 -0.98; Ta 2.83 0.35 0.75; Ru -1.02 -0.58 2.87; Ta 2.08 0.60 -2.24; Ru 2.21 -1.92 -1.60; Ru 0.92 -3.23 0.22"}, "host_atoms_displaced_over_1_Å_at_the_start": {"Ru": 2, "Ta": 1}, "rise_in_the_cell's_pressure_on_insertion_GPa": 2.66, "estimated_change_at_a_relaxed_volume_eV": {"solution_energy": -0.12, "barrier": -0.06}, "at_the_top": {"neighbours": {"Ru": {"count": 7, "shortest_Å": 2.54, "mean_Å": 2.76}, "Ta": {"count": 4, "shortest_Å": 2.75, "mean_Å": 2.91}}, "charge_e": 0.05, "volume_Å³": 13.0, "moment_μB": 0.0}, "moving_most_across_the_top": "Ru, 5.6 Å from the guest", "at_the_end": {"neighbours": {"Ru": {"count": 5, "shortest_Å": 2.53, "mean_Å": 2.74}, "Ta": {"count": 5, "shortest_Å": 2.71, "mean_Å": 2.86}}, "charge_e": -0.02, "volume_Å³": 12.9, "moment_μB": 0.0}, "jump_Å": 2.16, "neighbours_left_behind": 6, "other_atoms_that_moved_over_1_Å": ["Ru 2.0", "Ta 1.8", "Ta 1.8", "Ru 1.6", "Ta 1.0"], "band": [[0.0, 0.0], [0.1, 0.1], [0.1, 0.38], [0.4, 0.67], [0.8, 1.07], [1.2, 1.2], [1.4, 1.32], [1.7, 1.15], [1.9, 0.97], [2.1, 0.87], [2.2, 0.84]], "other_bands'_tops_eV": ["1.34", "2.72 (unfinished)", "4.27 (unfinished)"], "moved_with_spin": false, "rise_in_the_cell's_pressure_from_start_to_top_GPa": 0.59}}, {"cell": 2, "doubts": ["Some of these results are doubtful; see the notes after them."], "solution_energy_eV": {"r²SCAN": -0.43, "PBEsol": -0.5, "RPBE": -0.29}, "barrier_eV": {"r²SCAN": 2.18, "PBEsol": 2.21, "RPBE": 2.01}, "top_over_the_element_eV": {"r²SCAN": 1.76, "PBEsol": 1.71, "RPBE": 1.72}, "end_over_start_eV": {"r²SCAN": 1.48, "PBEsol": 1.55, "RPBE": 1.34}, "log10_of_the_hop's_rate_per_s": {"100 °C": {"r²SCAN": -16.6, "PBEsol": -17.0, "RPBE": -14.3, "spread": 2.7}, "400 °C": {"r²SCAN": -3.2, "PBEsol": -3.4, "RPBE": -1.9, "spread": 1.5}}, "in_r²SCAN": {"start's_distance_from_the_void_Å": 0.6, "at_the_start": {"neighbours": {"Ru": {"count": 6, "shortest_Å": 2.49, "mean_Å": 2.66}, "Ta": {"count": 5, "shortest_Å": 2.56, "mean_Å": 2.8}}, "charge_e": -0.21, "volume_Å³": 12.2, "moment_μB": 0.0, "atoms_near": "Ru -1.65 0.80 -1.69; Ta 1.86 0.20 1.74; Ru 0.12 2.57 0.08; Ru -2.36 0.57 0.91; Ru 0.58 -1.26 -2.21; Ru 0.74 -2.47 0.43; Ta -1.44 -2.08 -0.78; Ta 2.01 1.37 -1.20; Ta -0.95 -1.45 2.18; Ru 2.78 -1.16 -0.57; Ta -0.64 2.09 2.45"}, "host_atoms_displaced_over_1_Å_at_the_start": {}, "rise_in_the_cell's_pressure_on_insertion_GPa": 1.98, "estimated_change_at_a_relaxed_volume_eV": {"solution_energy": -0.07, "barrier": -0.06}, "at_the_top": {"neighbours": {"Ru": {"count": 5, "shortest_Å": 2.48, "mean_Å": 2.58}, "Ta": {"count": 5, "shortest_Å": 2.58, "mean_Å": 2.78}}, "charge_e": -0.1, "volume_Å³": 12.3, "moment_μB": 0.0, "atoms_near": "Ru -0.15 1.90 1.59; Ru 0.06 2.25 -1.15; Ru 2.19 -1.10 0.77; Ta 0.36 -2.41 -0.84; Ru 2.01 0.04 -1.70; Ru -1.93 -0.46 1.84; Ta 0.51 -0.51 2.61; Ta -2.28 1.52 -0.02; Ta -0.80 0.30 -2.63; Ta -2.53 -1.73 -0.23; Ru -0.16 -3.09 1.45"}, "moving_most_across_the_top": "Ru, 4.0 Å from the guest", "at_the_end": {"neighbours": {"Ru": {"count": 6, "shortest_Å": 2.55, "mean_Å": 2.69}, "Ta": {"count": 5, "shortest_Å": 2.74, "mean_Å": 2.79}}, "charge_e": -0.02, "volume_Å³": 12.2, "moment_μB": 0.0}, "jump_Å": 2.32, "neighbours_left_behind": 5, "other_atoms_that_moved_over_1_Å": ["Ta 2.2", "Ru 1.9"], "band": [[0.0, 0.0], [0.1, 0.23], [0.3, 1.09], [0.8, 1.59], [1.4, 1.74], [1.7, 1.73], [1.9, 1.87], [2.0, 2.18], [2.1, 1.78], [2.2, 1.49], [2.3, 1.45]], "other_bands'_tops_eV": ["2.50 (unfinished)", "2.82 (unfinished)", "2.88 (unfinished)", "3.24 (unfinished)", "2.42 (unfinished)"], "moved_with_spin": false, "rise_in_the_cell's_pressure_from_start_to_top_GPa": 0.73}, "notes_on_the_results": {"doubts": ["The motion across the top is chiefly that of other atoms, so the barrier of the hopping atom's own step may differ."]}}, {"cell": 2, "took_the_site_of_a_host_atom": "Ru", "solution_energy_eV": {"r²SCAN": -0.16, "PBEsol": -0.22, "RPBE": -0.11}, "barrier_eV": {"r²SCAN": 2.27, "PBEsol": 2.4, "RPBE": 2.21}, "top_over_the_element_eV": {"r²SCAN": 2.11, "PBEsol": 2.18, "RPBE": 2.1}, "end_over_start_eV": {"r²SCAN": 0.25, "PBEsol": 0.22, "RPBE": 0.27}, "log10_of_the_hop's_rate_per_s": {"100 °C": {"r²SCAN": -17.7, "PBEsol": -19.5, "RPBE": -16.9, "spread": 2.6}, "400 °C": {"r²SCAN": -3.8, "PBEsol": -4.8, "RPBE": -3.4, "spread": 1.4}}, "in_r²SCAN": {"start's_distance_from_the_void_Å": 1.6, "at_the_start": {"neighbours": {"Ru": {"count": 8, "shortest_Å": 2.46, "mean_Å": 2.69}, "Ta": {"count": 3, "shortest_Å": 2.76, "mean_Å": 2.92}}, "charge_e": 0.14, "volume_Å³": 11.8, "moment_μB": 0.0}, "host_atoms_displaced_over_1_Å_at_the_start": {"Ru": 2}, "rise_in_the_cell's_pressure_on_insertion_GPa": 2.17, "estimated_change_at_a_relaxed_volume_eV": {"solution_energy": -0.08, "barrier": -0.05}, "at_the_top": {"neighbours": {"Ru": {"count": 7, "shortest_Å": 2.28, "mean_Å": 2.55}, "Ta": {"count": 2, "shortest_Å": 2.88, "mean_Å": 2.94}}, "charge_e": 0.19, "volume_Å³": 11.1, "moment_μB": 0.0, "atoms_near": "Ru -1.72 0.47 -1.43; Ru 0.40 -0.50 2.23; Ru 2.33 0.26 -0.70; Ru 1.17 2.13 0.94; Ru 1.22 -2.28 0.32; Ru -2.05 -1.78 -0.45; Ru -2.37 -0.11 1.59; Ta 0.74 -1.83 -2.10; Ta 0.87 2.34 -1.68; Ru -1.18 2.94 -0.09; Ru 0.20 0.50 -3.27; Ru -1.00 -2.83 1.62; Ru -0.59 1.80 2.87"}, "moving_most_across_the_top": "the guest", "at_the_end": {"neighbours": {"Ru": {"count": 6, "shortest_Å": 2.57, "mean_Å": 2.69}, "Ta": {"count": 5, "shortest_Å": 2.58, "mean_Å": 2.83}}, "charge_e": -0.1, "volume_Å³": 12.4, "moment_μB": 0.0}, "jump_Å": 2.65, "neighbours_left_behind": 6, "other_atoms_that_moved_over_1_Å": ["Ru 2.7"], "band": [[0.0, 0.0], [0.7, 0.74], [1.0, 1.29], [1.4, 2.3], [1.4, 2.09], [1.6, 2.12], [1.6, 1.84], [1.4, 1.29], [1.5, 0.94], [2.2, 0.72], [2.6, 0.26]], "other_bands'_tops_eV": ["3.13", "2.77 (unfinished)", "3.33 (unfinished)", "3.52 (unfinished)"], "proposed_paths_that_gave_no_band": 1, "moved_with_spin": false, "rise_in_the_cell's_pressure_from_start_to_top_GPa": 0.54}}, {"cell": 3, "solution_energy_eV": {"r²SCAN": 0.32, "PBEsol": 0.28, "RPBE": 0.35}, "barrier_eV": {"r²SCAN": 0.54, "PBEsol": 0.55, "RPBE": 0.5}, "top_over_the_element_eV": {"r²SCAN": 0.86, "PBEsol": 0.84, "RPBE": 0.85}, "end_over_start_eV": {"r²SCAN": 0.03, "PBEsol": 0.05, "RPBE": 0.05}, "log10_of_the_hop's_rate_per_s": {"100 °C": {"r²SCAN": 5.6, "PBEsol": 5.4, "RPBE": 6.1, "spread": 0.7}, "400 °C": {"r²SCAN": 9.1, "PBEsol": 9.0, "RPBE": 9.4, "spread": 0.4}}, "in_r²SCAN": {"start's_distance_from_the_void_Å": 4.2, "at_the_start": {"neighbours": {"Ru": {"count": 8, "shortest_Å": 2.44, "mean_Å": 2.58}, "Ta": {"count": 2, "shortest_Å": 2.69, "mean_Å": 2.97}}, "charge_e": 0.21, "volume_Å³": 10.8, "moment_μB": 0.0}, "host_atoms_displaced_over_1_Å_at_the_start": {"Ru": 10, "Ta": 3}, "rise_in_the_cell's_pressure_on_insertion_GPa": 2.59, "estimated_change_at_a_relaxed_volume_eV": {"solution_energy": -0.12, "barrier": -0.01}, "at_the_top": {"neighbours": {"Ru": {"count": 8, "shortest_Å": 2.41, "mean_Å": 2.61}, "Ta": {"count": 2, "shortest_Å": 2.97, "mean_Å": 3.01}}, "charge_e": 0.21, "volume_Å³": 11.4, "moment_μB": 0.0, "atoms_near": "Ru -1.12 0.21 2.13; Ru 1.22 0.27 -2.16; Ru -1.81 -0.98 -1.50; Ru 1.42 -0.73 2.04; Ru 1.67 1.98 -0.36; Ru 2.34 -1.17 -0.19; Ru -0.85 2.01 -1.49; Ru -0.55 -2.29 1.78; Ta -2.72 1.15 0.31; Ta 0.43 -2.16 -2.10; Ru 0.87 1.86 2.39; Ta -0.70 3.30 0.76"}, "moving_most_across_the_top": "Ru, 2.9 Å from the guest", "at_the_end": {"neighbours": {"Ru": {"count": 8, "shortest_Å": 2.44, "mean_Å": 2.6}, "Ta": {"count": 2, "shortest_Å": 2.74, "mean_Å": 2.78}}, "charge_e": 0.12, "volume_Å³": 11.3, "moment_μB": 0.0}, "jump_Å": 2.33, "neighbours_left_behind": 5, "other_atoms_that_moved_over_1_Å": ["Ru 2.2", "Ru 1.7"], "band": [[0.0, 0.0], [0.2, 0.26], [0.5, 0.43], [0.8, 0.5], [1.0, 0.37], [1.1, 0.32], [1.4, 0.26], [1.7, 0.13], [2.0, 0.22], [2.2, 0.19], [2.3, 0.08]], "other_bands'_tops_eV": ["1.14", "1.53", "1.63", "1.13 (unfinished)"], "moved_with_spin": false, "rise_in_the_cell's_pressure_from_start_to_top_GPa": 0.12}}, {"cell": 3, "solution_energy_eV": {"r²SCAN": -0.78, "PBEsol": -0.83, "RPBE": -0.62}, "end_over_start_eV": {"PBEsol": 0.36, "RPBE": 0.29}, "log10_of_the_hop's_rate_per_s": {"100 °C": {"r²SCAN": -4.7, "PBEsol": -7.1, "RPBE": -4.4, "spread": 2.7}, "400 °C": {"r²SCAN": 3.4, "PBEsol": 2.1, "RPBE": 3.5, "spread": 1.4}}, "host_settled_by_eV": {"r²SCAN": 0.26}, "in_r²SCAN": {"start's_distance_from_the_void_Å": 0.7, "at_the_start": {"neighbours": {"Ru": {"count": 5, "shortest_Å": 2.49, "mean_Å": 2.54}, "Ta": {"count": 4, "shortest_Å": 2.62, "mean_Å": 2.75}}, "charge_e": -0.11, "volume_Å³": 12.1, "moment_μB": 0.0}, "host_atoms_displaced_over_1_Å_at_the_start": {"Ru": 6}, "rise_in_the_cell's_pressure_on_insertion_GPa": 1.64, "estimated_change_at_a_relaxed_volume_eV": {"solution_energy": -0.05, "barrier": -0.05}, "at_the_top": {"neighbours": {"Ru": {"count": 7, "shortest_Å": 2.48, "mean_Å": 2.55}, "Ta": {"count": 4, "shortest_Å": 2.68, "mean_Å": 2.99}}, "charge_e": 0.06, "volume_Å³": 11.3, "moment_μB": 0.0, "atoms_near": "Ru 2.47 -0.15 0.21; Ru -1.83 1.26 1.14; Ru -1.74 -1.80 0.42; Ru 1.32 -1.68 -1.37; Ru -0.28 -0.47 2.49; Ru -1.97 0.84 -1.46; Ta 0.85 1.00 -2.33; Ru -0.27 2.63 -0.46; Ta 0.94 -2.46 1.32; Ta 0.58 2.14 2.09; Ru 2.16 2.29 -0.01; Ta -1.14 -1.27 -2.80"}, "moving_most_across_the_top": "Ru, 2.5 Å from the guest", "at_the_end": {"neighbours": {"Ru": {"count": 8, "shortest_Å": 2.5, "mean_Å": 2.66}, "Ta": {"count": 3, "shortest_Å": 2.7, "mean_Å": 2.77}}, "charge_e": 0.08, "volume_Å³": 11.4, "moment_μB": 0.0}, "jump_Å": 2.43, "neighbours_left_behind": 4, "other_atoms_that_moved_over_1_Å": ["Ru 2.6", "Ru 2.5"], "band": [[0.0, 0.0], [0.2, 0.22], [0.5, 0.67], [0.8, 0.86], [1.4, 1.07], [1.8, 1.02], [1.9, 0.99], [2.1, 1.17], [2.3, 1.25], [2.4, 0.91], [2.4, 0.37]], "other_bands'_tops_eV": ["1.81 (unfinished)", "2.39 (unfinished)", "2.49 (unfinished)", "2.49 (unfinished)", "2.55 (unfinished)"], "moved_with_spin": false, "rise_in_the_cell's_pressure_from_start_to_top_GPa": 0.74}}], "run_times": ["a search for paths on the learned potential PET-MAD-S 1.6 (101 atoms): 4,151 s on 16 vCPUs (Intel Xeon).", "r²SCAN relaxations and elastic bands in our DFT code, for a guest in a void, 14 runs (101 atoms): 47 to 176 s each on one H100.", "searches for saddles and their ends with a learned potential, and not DFT, 7 runs (101 atoms): 66 to 166 s each on one shared H100.", "searches for lower electronic states, and single points in r²SCAN, PBEsol and RPBE, in our DFT code, 8 runs (100 to 101 atoms): 56 to 159 s each on one H100.", "a search for paths on the learned potential PET-MAD-S 1.6 (101 atoms): 2,272 s on 4 vCPUs (AMD EPYC).", "r²SCAN relaxation of an element's crystal in our DFT code (2 atoms): 9 s on 8 vCPUs (AMD EPYC).", "PBEsol relaxation of an element's crystal in our DFT code (2 atoms): 6 s on 8 vCPUs (AMD EPYC).", "RPBE relaxation of an element's crystal in our DFT code (2 atoms): 7 s on 8 vCPUs (AMD EPYC).", "searches for lower electronic states, and single points in r²SCAN, PBEsol and RPBE, in our DFT code, 2 runs (100 atoms): 44 to 48 s each on one H200."]}